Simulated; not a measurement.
{"formula": "C32H26CoF6N2O6", "space_group": "P-1", "property": "band gap", "method": {"name": "HSE06, without phonons or spin–orbit coupling", "program": "dft", "known_error": "In our tests on 44 magnetic insulators of 3d metals, HSE06 missed the measured gap, mostly an edge of absorption, by 0.7 eV on average, and was usually too wide."}, "notes": ["Excitations within a partly filled d shell can absorb light far below this gap.", "Coordinates of k are in the reciprocal axes of the conventional cell.", "The remaining notes are on the crystal's structure and ground state.", "r²SCAN+rVV10 can choose the wrong magnetic order, or give one to a crystal that really has none."], "caution": "The crystal's structure or ground state is in some doubt; see the notes after the results.", "structure": {"cell": {"a": 7.3, "b": 9.723, "c": 11.567, "alpha": 67.52, "beta": 85.02, "gamma": 70}, "sites": [["N", "2i", 0.2438, 0.832, 0.9566], ["H", "2i", 0.0203, 0.1653, 0.3762], ["H", "2i", 0.0343, 0.1479, 0.5348], ["H", "2i", 0.0636, 0.7735, 0.87], ["H", "2i", 0.1386, 0.6202, 0.3715], ["H", "2i", 0.2061, 0.0038, 0.4826], ["H", "2i", 0.2664, 0.291, 0.032], ["H", "2i", 0.3084, 0.6138, 0.4974], ["H", "2i", 0.3356, 0.602, 0.7893], ["H", "2i", 0.3331, 0.005, 0.6542], ["H", "2i", 0.3201, 0.4294, 0.1639], ["H", "2i", 0.413, 1.012, 0.2104], ["H", "2i", 0.4453, 0.8762, 0.0391], ["H", "2i", 0.4389, 0.4044, 0.3666], ["Co", "1a", 0, 0, 0], ["C", "2i", 0.0396, 0.2758, 0.7939], ["C", "2i", 0.101, 0.7186, 0.2828], ["C", "2i", 0.1208, 0.4129, 0.7447], ["C", "2i", 0.1185, 0.1286, 0.4562], ["C", "2i", 0.1921, 0.8348, 0.2536], ["C", "2i", 0.2148, 0.7556, 0.8887], ["C", "2i", 0.3404, 0.8166, 0.3423], ["C", "2i", 0.367, 0.6613, 0.8434], ["C", "2i", 0.3843, 0.6986, 0.4628], ["C", "2i", 0.3713, 0.2057, 0.4994], ["C", "2i", 0.4109, 0.0886, 0.6201], ["C", "2i", 0.4278, 0.8129, 0.9836], ["C", "2i", 0.4115, 0.2808, 0.0569], ["C", "2i", 0.4457, 0.9212, 0.3034], ["C", "2i", 0.4424, 0.3567, 0.1297], ["C", "2i", 0.4744, 0.3123, 0.4592], ["O", "2i", 0.1091, 0.1772, 0.9018], ["O", "2i", 0.152, 0.957, 0.1535], ["O", "2i", 0.2386, 0.2253, 0.4156], ["F", "2i", 0.0368, 0.5173, 0.8012], ["F", "2i", 0.09, 0.4946, 0.6206], ["F", "2i", 0.3136, 0.3634, 0.77]], "relaxed_in": "r²SCAN+rVV10", "starting_structure": "a measured one from the Crystallography Open Database"}, "values": {"band_gap_eV": 3.29, "gap_type": "direct", "valence_top_at": "zone-boundary point k = (0, 0, 0.5)", "conduction_bottom_at": "zone-boundary point k = (0, 0, 0.5)", "least_direct_gap_eV": 3.29}, "ground_state": {"method": "r²SCAN+rVV10", "program": "dft", "energy_above_hull_meV_per_atom": 281, "band_gap_eV": 1.49, "magnetic_order": "ferromagnetic", "kind_of_order_is_decided_in_this_method": false}, "notes_on_the_results": {"notes": ["Both edges belong to the minority spin.", "The valence bands are as high at the zone-boundary point k = (0, 0.5, 0), to within 0.01 eV.", "The remaining notes are on the crystal's structure and ground state.", "Its volume ends 9% smaller than in the measured structure from which it began. The calculation leaves out thermal and zero-point expansion.", "The magnetic order is undecided, since the lowest states are too close to rank with confidence. The spins lie 7.3 Å or more apart and hardly couple, so they would be paramagnetic at all but the lowest temperatures.", "With one of its ions in another spin state, the crystal lies about as low, and the real one may be in that state."]}, "run_times": {"this_property": ["HSE06 single point with band energies (73 atoms, 12 k-points, bands at 6 k-points, spin-polarised): 2.1 min on 32 vCPUs (Intel Xeon)."]}}